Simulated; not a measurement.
{"property": "hyperfine couplings of a paramagnetic defect, as ESR and ENDOR would see them", "host": "hexagonal La₂O₃", "formula": "La2O3", "defect": "Mn on a site of La", "symbol": "Mn_La", "charge": 2, "spin_S": "1", "method": "Every coupling is calculated by DFT, and not measured, in the plane-wave PAW program VASP 6.6.1 (a patched build), with the tensors as in Szász, Hornos, Marsman and Gali (Phys. Rev. B 88, 075202). Each is under its method's name: the screened hybrid HSE06; DD-PBE0, an unscreened hybrid with a share of 1/ε∞ = 0.225 of exact exchange (with ε∞ from r²SCAN in our DFT code); the meta-GGA r²SCAN; or the GGA PBEsol. With less exact exchange a trapped carrier tends to spread further. The cell has 120 sites, on r²SCAN's lattice from our DFT code, with the Γ point alone, a cutoff of 400 eV and the PAW files La_GW, Mn_pv and O. The starting structure and the spin came from an earlier search over sites, shapes and spins, in r²SCAN and HSE06 in our DFT code. HSE06 relaxed it at that spin, aiming at forces under 0.05 eV/Å. Each method was then made self-consistent at that one structure and spin, from HSE06's orbitals. The contact term includes VASP's perturbative term for the core's polarisation at Mn and O, which VASP finds with a GGA's potential in every method. It leaves out the frozen core's polarisation at La. No quadrupole coupling is given for La, as the field gradient there depends too much on the PAW file or on spin–orbit coupling. No zero-field splitting is given, since this method can't give one for spins on heavier atoms or on separate anions. The calculation is scalar-relativistic, with no spin–orbit coupling, and so has no g shift and no orbital term. It has no vibrations either. Nuclear spins, moments and abundances are from EasySpin's table, after Stone (IAEA INDC(NDS)-0658 and 0650).", "lab_check": "For transition-metal guests' own nuclei, the method missed its check against 28 measured couplings: HSE06's median error in a coupling's size was 39%, with 8 within 30%. DD-PBE0's was 39%, r²SCAN's 51% and PBEsol's 48%. Even the 16 d³ and d⁵ ions of V to Fe, which have little orbital moment, were all too small in size in HSE06, by 30 to 57%. The 5 d⁷ and d⁸ ions of Co, Ni and Cu, whose orbital term is left out, were all too large, by 15 to 216%. For nuclei other than transition-metal guests' own, the method passed its check against 73 measured couplings of 45 centres: HSE06's median error in a coupling's size was 7%, with 65 within 30%. DD-PBE0's was 7%, r²SCAN's 10% and PBEsol's 19%. HSE06's median error in 16 measured quadrupole couplings' sizes was 8%, and 58 of 71 centres had the point group of their source's model. Signs weren't checked, and many of the measured values were read from abstracts or from others' tables. Another 8 measured centres have no finished calculation.", "known_error": "In tests in HSE06 on a few centres, the largest coupling of the atom with the most spin changed by up to 7% in a cell twice as large (5 centres, in SiC, AlN, Si₃N₄ and HfO₂), by up to 3% with a higher cutoff and finer grids (9 centres), and by under 1% when relaxed further (10). In the first two of those tests, weaker couplings changed by up to 11% and 6%. All of those were at the Γ point. For five more centres in smaller cells of InGaZnO₄, In₂O₃ and ZnO, three of them at a mean-value point, the higher cutoff and finer grids changed none by over 4%. In narrower gaps the spin reaches further, and the errors are larger: for Se⁺ in Si, in PBEsol, 512 sites on a mesh changed the nearest Si's coupling by about 20%, and a weaker one by over a factor of two. Each PAW file was tested on a few small radicals or free ions, against all-electron X2C in PySCF in the same functional, with the coupling's operator by our own code. Each isotope below has VASP's error in a for the worst test with s-like spin, and for the worst with pure p or d spin, whose a comes from polarisation alone, where there was such a test. Those errors are percentages of the all-electron HSE06 value, and a positive one lies on the side away from zero. With p or d spin, much of r²SCAN's and PBEsol's difference from HSE06 in a is this error in the core's treatment, so b and the atoms' spins compare the functionals more fairly. The field gradients weren't tested in that way. Quadrupole couplings of B, Zn, Ga, Ge and In may be somewhat off. Searching 47 defects again, with three times the random moves, found a state that was over 0.1 eV lower at 5 of their 154 stable charges (3%), all in oxides.", "definitions": "Couplings are for H = S·A·I, with the state's whole spin S, and include the sign of the isotope's magnetic moment. The isotropic part a is the contact term. The axial part b is half of the dipolar principal value of largest size, so an axial tensor has a + 2b along its axis and a − b across it. At g = 2, 28.0 MHz splits a line by 1 mT. Vzz is the electric field gradient's principal value of largest size, and η is |Vxx − Vyy|/|Vzz|. In the methods other than HSE06, b and Vzz are from the principal values whose axes lie nearest to HSE06's. An atom's spin is the net spin, in electrons, of all the space that is nearer to it than to any other atom, so a vacancy's is shared among its neighbours. The parts by angular momentum are those within its PAW sphere, which misses much of a diffuse orbital and can take in some of a neighbour's. Places are in Å from the defect's middle. They and the axes are in the Cartesian frame of the primitive cell below. A small v is a vacancy.", "notes": ["Spin lies in the d shell of Mn. Except in high-spin d⁵ and octahedral d³, the missing orbital term can change its couplings by up to a factor of three, or even their sign."], "structure_in_HSE06": {"in_words": "One Mn lies 0.83 Å from a 7-fold site of La, with 4 O at 1.68 to 1.73 Å.", "atoms_as_element_x_y_z_spin": ["Mn 0.00 0.00 0.00 1.85", "O -0.01 -1.66 0.27 0.03", "O 1.44 0.82 0.26 0.03", "O -1.44 0.84 0.25 0.03", "O 0.00 -0.01 -1.73 0.05", "La -2.03 1.17 -2.47 0.00", "La 2.04 1.16 -2.47 0.00", "La 0.00 -2.35 -2.50 0.00", "O 0.00 2.66 2.38 0.00", "O -2.31 -1.31 2.40 0.00", "O 2.32 -1.31 2.40 0.00"]}, "spin_on_all_atoms_by_element": {"HSE06": {"La": 0.01, "Mn": 1.85, "O": 0.14}, "DD-PBE0": {"La": 0.01, "Mn": 1.81, "O": 0.17}, "r²SCAN": {"La": 0.02, "Mn": 1.72, "O": 0.26}, "PBEsol": {"La": 0.03, "Mn": 1.6, "O": 0.37}}, "isotopes": {"⁵⁵Mn": {"I": "5/2", "γ/2π_MHz/T": 10.529, "Q_barn": 0.33, "natural_abundance_percent": 100.0, "tests_on_radicals": {"with pure d spin": {"all_electron_a_in_HSE06_MHz": -291, "VASP's_error_percent": {"HSE06": -9, "r²SCAN": 13, "PBEsol": 0}}}}, "¹³⁹La": {"I": "7/2", "γ/2π_MHz/T": 6.061, "Q_barn": 0.2, "natural_abundance_percent": 99.91, "tests_on_radicals": {"with pure d spin": "none", "with s-like spin": {"all_electron_a_in_HSE06_MHz": 2920, "VASP's_error_percent": {"HSE06": -8, "r²SCAN": -11, "PBEsol": -17}}, "VASP's_error_in_b_in_HSE06_percent": -2}}, "¹⁷O": {"I": "5/2", "γ/2π_MHz/T": -5.774, "Q_barn": -0.0256, "natural_abundance_percent": 0.038, "tests_on_radicals": {"with s-like spin": {"all_electron_a_in_HSE06_MHz": -275, "VASP's_error_percent": {"HSE06": 3, "r²SCAN": 15, "PBEsol": 6}}, "with pure p spin": {"all_electron_a_in_HSE06_MHz": -58.8, "VASP's_error_percent": {"HSE06": 5, "r²SCAN": 69, "PBEsol": 19}}, "VASP's_error_in_b_in_HSE06_percent": 2}}}, "about_the_shells": "No symmetry was imposed on the runs. The approximate point group has those of the crystal's operations that keep the nearby atoms within 0.07 Å (0.2 Å in a flexible network, if its bonds match), and the main spins and their couplings within 15%, in HSE06 or on a mesh if one was run. Spins and tensors are averaged over it, since the supercell and its k-point often have less symmetry than the defect. Where they split like nuclei by more than that, the group found is too low. A shell is the nuclei of one element that lie about as far from the defect's middle and whose principal values match within about 5% of the largest, by symmetry or by chance. Its values are their mean, and its place, neighbours and axis are those of one of them. Only the defect's own atoms, those with the most spin and the most strongly coupled are given, and none that lies nearly as close to the defect's image in the next cell. The values are for one frozen structure, whose spin can be gathered on fewer atoms than ESR finds. A real centre that hops or tunnels between like distortions shows their average, and one on another of the host's sites may differ.", "approximate_point_group": "C3v", "shells": [{"nucleus": "⁵⁵Mn", "count": 1, "role": "the defect's own and the one with the most spin in HSE06", "place_Å": "0.00 0.00 0.00", "neighbours": "4 O at 1.68 to 1.73 Å", "spin_on_each_atom": {"HSE06": 1.846, "DD-PBE0": 1.813, "r²SCAN": 1.719, "PBEsol": 1.602}, "spin_in_its_sphere_in_HSE06": {"s": 0.009, "p": -0.005, "d": 1.823}, "isotropic_a_MHz": {"HSE06": -96.9, "DD-PBE0": -98.8, "r²SCAN": -89.4, "PBEsol": -96.5}, "core's_part_of_a_in_HSE06_MHz": -222, "axial_b_MHz": {"HSE06": 46.6, "DD-PBE0": 46.5, "r²SCAN": 43.4, "PBEsol": 44.4}, "principal_values_in_HSE06_MHz": [-144, -144, -3.63], "axis_of_b_in_HSE06": "0.00 0.00 1.00", "quadrupole_coupling_eQVzz/h_MHz": {"HSE06": 6.4, "DD-PBE0": 6.56, "r²SCAN": 10.2, "PBEsol": 8.99}, "η_in_HSE06": 0.0}, {"nucleus": "¹³⁹La", "count": 3, "place_Å": "0.00 -2.35 -2.50", "from_the_nearest_atom_with_the_most_spin_Å": 3.43, "neighbours": "7 O at 2.32 to 2.85 Å", "spin_on_each_atom": {"HSE06": 0.003, "DD-PBE0": 0.004, "r²SCAN": 0.005, "PBEsol": 0.007}, "spin_in_its_sphere_in_HSE06": {"s": 0.001, "p": 0.002, "d": 0.001}, "isotropic_a_MHz": {"HSE06": 19.0, "DD-PBE0": 19.3, "r²SCAN": 20.9, "PBEsol": 22.6}, "axial_b_MHz": {"HSE06": 2.44, "DD-PBE0": 2.52, "r²SCAN": 2.65, "PBEsol": 3.31}, "principal_values_in_HSE06_MHz": [23.9, 17.0, 16.2], "axis_of_b_in_HSE06": "0.00 0.71 0.70"}, {"nucleus": "¹⁷O", "count": 3, "place_Å": "-0.01 -1.66 0.27", "from_the_nearest_atom_with_the_most_spin_Å": 1.68, "neighbours": "1 Mn at 1.68 Å and 3 La at 2.72 to 2.85 Å", "spin_on_each_atom": {"HSE06": 0.032, "DD-PBE0": 0.04, "r²SCAN": 0.059, "PBEsol": 0.084}, "spin_in_its_sphere_in_HSE06": {"s": 0.001, "p": 0.017}, "isotropic_a_MHz": {"HSE06": -3.75, "DD-PBE0": -3.62, "r²SCAN": -5.64, "PBEsol": -1.56}, "core's_part_of_a_in_HSE06_MHz": 1.95, "axial_b_MHz": {"HSE06": -9.97, "DD-PBE0": -9.85, "r²SCAN": -9.39, "PBEsol": -8.79}, "principal_values_in_HSE06_MHz": [-23.7, 12.7, -0.29], "axis_of_b_in_HSE06": "0.00 0.21 0.98", "quadrupole_coupling_eQVzz/h_MHz": {"HSE06": -4.49, "DD-PBE0": -4.38, "r²SCAN": -3.95, "PBEsol": -3.38}, "η_in_HSE06": 0.35}, {"nucleus": "¹⁷O", "count": 1, "place_Å": "0.00 -0.01 -1.73", "from_the_nearest_atom_with_the_most_spin_Å": 1.73, "neighbours": "1 Mn at 1.73 Å and 3 La at 2.46 Å", "spin_on_each_atom": {"HSE06": 0.046, "DD-PBE0": 0.053, "r²SCAN": 0.081, "PBEsol": 0.092}, "spin_in_its_sphere_in_HSE06": {"s": 0.001, "p": 0.033}, "isotropic_a_MHz": {"HSE06": -3.78, "DD-PBE0": -3.63, "r²SCAN": -5.92, "PBEsol": -1.72}, "core's_part_of_a_in_HSE06_MHz": 3.29, "axial_b_MHz": {"HSE06": 7.82, "DD-PBE0": 7.56, "r²SCAN": 6.16, "PBEsol": 6.57}, "principal_values_in_HSE06_MHz": [11.9, -11.6, -11.6], "axis_of_b_in_HSE06": "0.00 0.00 1.00", "quadrupole_coupling_eQVzz/h_MHz": {"HSE06": -6.48, "DD-PBE0": -6.4, "r²SCAN": -5.96, "PBEsol": -5.49}, "η_in_HSE06": 0.0}, {"nucleus": "¹³⁹La", "count": 6, "place_Å": "2.04 -3.36 0.87", "from_the_nearest_atom_with_the_most_spin_Å": 4.03, "neighbours": "7 O at 2.35 to 2.73 Å", "spin_on_each_atom": {"HSE06": 0.0, "DD-PBE0": 0.0, "r²SCAN": 0.001, "PBEsol": 0.001}, "isotropic_a_MHz": {"HSE06": 0.92, "DD-PBE0": 0.93, "r²SCAN": 0.8, "PBEsol": 1.5}, "axial_b_MHz": {"HSE06": -0.39, "DD-PBE0": -0.36, "r²SCAN": -0.35, "PBEsol": -0.25}, "principal_values_in_HSE06_MHz": [1.4, 1.21, 0.15], "axis_of_b_in_HSE06": "0.88 -0.36 0.31"}, {"nucleus": "¹⁷O", "count": 3, "place_Å": "0.01 -4.46 -3.76", "from_the_nearest_atom_with_the_most_spin_Å": 5.83, "neighbours": "6 La at 2.46 to 2.86 Å", "spin_on_each_atom": {"HSE06": 0.002, "DD-PBE0": 0.002, "r²SCAN": 0.003, "PBEsol": 0.004}, "spin_in_its_sphere_in_HSE06": {"p": 0.001}, "isotropic_a_MHz": {"HSE06": -0.42, "DD-PBE0": -0.42, "r²SCAN": -0.55, "PBEsol": -0.58}, "core's_part_of_a_in_HSE06_MHz": 0.11, "axial_b_MHz": {"HSE06": -0.19, "DD-PBE0": -0.2, "r²SCAN": -0.25, "PBEsol": -0.32}, "principal_values_in_HSE06_MHz": [-0.8, -0.23, -0.23], "axis_of_b_in_HSE06": "0.00 0.91 0.42", "quadrupole_coupling_eQVzz/h_MHz": {"HSE06": 0.76, "DD-PBE0": 0.75, "r²SCAN": 0.66, "PBEsol": 0.67}, "η_in_HSE06": 0.65}], "agreement_between_methods": {"about": "Each is against HSE06. The overlap is 1 − Σ|s − s′|/Σ(|s| + |s′|) over all atoms, and is 1 where their spins are the same. The counts and the mean are over the shells above that have a principal value of 5 MHz or more in HSE06, and the mean is of the changes' sizes, in the principal value whose axis lies nearest to that of HSE06's largest. DD-PBE0 has nearly HSE06's share of exact exchange in this host, so their agreement is little test.", "DD-PBE0": {"overlap_of_the_atoms'_spins": 0.98, "shells_with_the_same_sign_of_a": "4 of 4", "same_strongest_shell": true, "mean_change_in_the_largest_principal_value_percent": 2}, "r²SCAN": {"overlap_of_the_atoms'_spins": 0.94, "shells_with_the_same_sign_of_a": "4 of 4", "same_strongest_shell": true, "mean_change_in_the_largest_principal_value_percent": 17}, "PBEsol": {"overlap_of_the_atoms'_spins": 0.88, "shells_with_the_same_sign_of_a": "4 of 4", "same_strongest_shell": true, "mean_change_in_the_largest_principal_value_percent": 12}}, "host_crystal": {"space_group": "P-3m1", "primitive_cell_Å": ["3.9352 0.0000 0.0000", "-1.9676 3.4080 0.0000", "0.0000 0.0000 6.1270"], "supercell_matrix": [[2, 4, 0], [2, -2, 0], [-1, -2, -2]], "nearest_image_Å": 13.6}, "run_times": ["a rough start in PBEsol or PBEsol+U, an HSE06 relaxation, and the couplings in HSE06 and then in the three other methods, in VASP (120 atoms): 16,414 s on 16 vCPUs (AMD EPYC)."]}